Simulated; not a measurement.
{"formula": "MoSb2O6", "space_group": "P-1", "property": "refractive index and optical absorption", "method": {"name": "r²SCAN by independent particles, moved to HSE06's gap, without excitons, local fields, phonons or spin–orbit coupling", "program": "dft", "known_error": "In our tests on 54 crystals with direct gaps over 1.2 eV, it missed the refractive index measured below the gap by 3% on average, while Abbe numbers were about a quarter too high, and absorption near the edge was often only half the measured."}, "notes": ["If p, d or f levels of Sb form a band edge, spin–orbit coupling mixes them, which can brighten a weak or forbidden transition, though not one that parity forbids, and can shrink the spread between polarisations.", "The onsets share the error of HSE06's gap. In our tests on 25 oxides of early transition metals to which it gave 2 to 4 eV, HSE06 missed the measured gap, mostly an edge of absorption, by 0.4 eV on average, and was usually too wide.", "The remaining notes are on the crystal's structure and ground state.", "The gap in r²SCAN is typically 20 to 30% too narrow, by our tests."], "structure": {"cell": {"a": 7.534, "b": 7.561, "c": 10.18, "alpha": 70.37, "beta": 70.96, "gamma": 83.29}, "sites": [["Mo", "2i", 0.2229, 0.2765, 0.0152], ["Mo", "2i", 0.2725, 0.7799, -0.001], ["Sb", "2i", 0.0614, 0.1256, 0.6752], ["Sb", "2i", 0.1314, 0.5622, 0.6706], ["Sb", "2i", 0.3806, 0.9202, 0.3349], ["Sb", "2i", 0.4228, 0.3717, 0.3332], ["O", "2i", 0.0219, 0.7345, 0.9405], ["O", "2i", 0.0841, 0.728, 0.1856], ["O", "2i", 0.1278, 0.798, 0.4325], ["O", "2i", 0.1953, 0.3739, 0.5638], ["O", "2i", 0.2363, 0.0232, 0.9413], ["O", "2i", 0.2437, 0.0831, 0.183], ["O", "2i", 0.2568, 0.4689, 0.0643], ["O", "2i", 0.2724, 0.4, 0.8133], ["O", "2i", 0.3088, 0.1146, 0.4353], ["O", "2i", 0.3859, 0.6879, 0.5611], ["O", "2i", 0.3983, 0.7556, 0.8162], ["O", "2i", 0.469, 0.7628, 0.0596]], "relaxed_in": "r²SCAN", "starting_structure": "a measured one from the Crystallography Open Database"}, "values": {"refractive_index_at_long_wavelengths": 2.36, "electronic_permittivity": 5.57, "refractive_index_at_589_nm": 2.51, "refractive_index_at_589_nm_by_polarisation": {"at 39° from b": 2.39, "at 33° from a": 2.45, "at 41° from c": 2.68}, "birefringence_at_long_wavelengths": 0.21, "birefringence_at_589_nm": 0.291, "abbe_number": null, "onset_of_direct_absorption_at_1_per_μm_eV": 2.83, "onset_above_band_gap_eV": 0.43, "onset_of_direct_absorption_at_10_per_μm_eV": 3.23, "direct_absorption_at_589_nm_per_μm": 0, "efficiency_of_an_ideal_solar_cell_0.5_μm_thick_by_direct_absorption_percent": 6.8}, "ground_state": {"method": "r²SCAN", "program": "dft", "energy_above_hull_meV_per_atom": 0, "magnetic_order": "none"}, "notes_on_the_results": {"notes": ["Every transition is moved up by 0.65 eV, which makes the least direct gap 2.41 eV, as in HSE06. That is also its band gap.", "The transition across r²SCAN's least direct gap, at Γ, is weak: its Kane energy 2|p|²/m is 0.02 eV, as a mean over polarisations. The first transition at that point whose mean Kane energy is 1 eV or more lies 0.79 eV higher.", "Direct absorption that is under 1 per μm, but can still matter in a thick piece, begins at the least direct gap of 2.41 eV.", "Some polarisation reaches 1 per μm at 2.78 eV, and at 3.03 eV all of them do, a spread of 0.25 eV. The first polarisation lies at 52° from c and the last at 41° from c, 88° apart.", "Up to 9 eV, the mean ε₂, smoothed, has peaks of 3.8 at 3.8 eV, 7.4 at 5.5 eV and 6.0 at 7.3 eV.", "The mean index rises by 0.1528 from 656 to 486 nm, for an Abbe number of 9.9, which doesn't count, since the crystal absorbs at or near those wavelengths.", "Sunlight (AM1.5G) offers 7.5 mA/cm² above the band gap of 2.40 eV, of which a film 500 nm thick on a mirror, with no reflection at its front, absorbs 3.6. With only the radiative loss of a perfect absorber with that gap, a film's efficiency would be 6.8%."]}, "run_times": {"this_property": ["HSE06 single point with band energies (36 atoms, 18 k-points, bands at 7 k-points): 47 s on 32 vCPUs (AMD EPYC).", "r²SCAN single point with independent-particle optics, 2 runs (36 atoms, 45 k-points): 34 s (1 k-point for the optics, 72 empty bands) and 15 min (130 empty bands) on 16 vCPUs (AMD EPYC).", "Together these used 4.6 vCPU-hours."]}}